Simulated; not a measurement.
{"fragment": "WCl", "formula": "WCl", "face": "tetragonal WSi₂(112)", "about": "Part of a network of reactions for the thermal atomic layer deposition of WSi2 on itself. The slab was cut from the crystal at rev-vdW-DF2's lattice (a = 3.226, c = 7.858 Å), and is 8.4 Å thick, with its lowest 57% of atoms held and Si outermost. In rev-vdW-DF2 it had the lowest surface energy of 19 endings of 9 low-index faces that aren't polar, each in its smallest cell, at chemical potentials midway between those of the film's equilibria with its two neighbouring solids. In rev-vdW-DF2's tests of this slab with Cl, CO and an adatom, a finer k-mesh than the energies' moved an energy of adsorption by up to 0.005 eV (0.3%), a wider cell (where the site was the same) by 0.04 eV (2.4%), and more held layers by 0.09 eV (5.5%), where the percentages are of those energies' mean size. Its outer atoms shift off their symmetric places, in patterns that lie within 0.02 eV a cell of one another. The film is taken to be this form of the crystal, though it may grow in another, or be amorphous.", "method": "Plane-wave PAW DFT. rev-vdW-DF2 made the structures and vibrations, from starts that learned potentials proposed, and r²SCAN+rVV10, optB88-vdW and RPBE are single points on those structures. optB88-vdW is close kin to rev-vdW-DF2, so their agreement shows little, and RPBE has no dispersion, so it binds large fragments too weakly. A star marks what is adsorbed. Each fragment is alone in its cell on a clean face, where a film that grows is crowded and rough. Energies are electronic, with no zero-point energy unless they say so. The slab is W24Si60, with its lowest 48 atoms held, in a cell of 1.24 nm² by 25 Å, with a dipole correction. Its k-mesh is 2×2 shifted for structures and 3×3 for energies, which are extrapolated from a Gaussian smearing of 0.2 eV. Each energy had a search for lower electronic states. rev-vdW-DF2's also tested for a magnet, and the other methods have spin only where it found one. Free molecules and solids were relaxed in rev-vdW-DF2 too, in cells and meshes of their own, and each method has one cutoff for them and the slab. Atoms count as bonded within 1.22 times the sum of their covalent radii plus 0.1 Å, and hollows of different stacking aren't told apart. Wavenumbers are with the slab held still, so by the reduced mass the stretch of a bond to one of its atoms is too low, by up to about half where that atom is much the lighter.", "search": "The learned potential PET-MAD relaxed 40 starts, which were made by docking it at random sites. It then tried 16 changes to the lowest. Another learned potential relaxed 48 more starts. DFT relaxed 2 of the proposed structures.", "known_errors": ["Against 9 binding energies of H, O and small molecules on Ru, Rh and Ir, derived from measurements, the mean absolute error was 0.33 eV (29% of the mean size) in rev-vdW-DF2, 0.49 (43%) in r²SCAN+rVV10, 0.33 (29%) in optB88-vdW and 0.29 (25%) in RPBE. In rev-vdW-DF2, all of them were too strong. RPBE's error is mostly that of NH₃ and two alkanes, which it binds too weakly or not at all. In rev-vdW-DF2, 7 differences between them of over 0.2 eV (0.61 on average) were 25% off, and 100% had the right sign. So rev-vdW-DF2 missed our pass mark (0.2 eV and 25%, with differences under 50% off and 85% right in sign). Trends between faces are barely tested. No measured case had a halogen, a precursor or a large ligand, or was on Mo or a compound.", "In all 26 whole reactions that were checked against tabulated enthalpies (of metal halides, carbonyls and RuO₄), all four methods put the way from the gaseous precursor to the film too far uphill, by a mean 1.6 to 1.9 eV a molecule (47% to 57% of the mean size). Their spread doesn't show this error, and how it's shared among the steps is unknown.", "A random 75 early fragments were searched again, about three times as hard and from another seed. In rev-vdW-DF2 that found a state over 0.1 eV lower (3% of a mean formation energy) in 6 of them, by at most 0.8 eV. The larger ones among them had had about 50 to 65 starts on PET-MAD, where later ones have 112."], "formation_energy_eV": {"reaction": "W(solid) + HCl(g) → WCl* + 0.5 H2(g)", "rev-vdW-DF2": -1.04, "r²SCAN+rVV10": -1.15, "optB88-vdW": -1.11, "RPBE": -0.97, "range": "0.18 eV, 17% of their mean size (0.11 eV without RPBE)", "signs": "agree"}, "in_rev-vdW-DF2": {"bonded": "W to 5 Si and 2 W", "bonds_to_the_slab_Å": {"W1–Si(s)": [2.49, 2.51, 2.51, 2.59, 2.59], "W1–W(s)": [3.23, 3.23]}, "own_bonds_Å": {"W1–Cl2": 2.27}, "bader_charge_e": -0.04, "bader_charges_e": {"W1": 0.48, "Cl2": -0.52}, "work_function_eV": {"clean": 4.63, "with_it": 4.82}, "d_band_centre_of_the_bonded_atoms_when_clean_eV": -0.31, "largest_move_of_a_slab_atom_Å": 0.3, "wavenumbers_cm-1": "50 61 131 134 153 369", "poses_and_their_eV_above_it_on_the_structures_mesh": [["W to 5 Si and 2 W", 0.0], ["W to 4 Si and 1 W", 1.51]], "structure_Å": "W1 0.00 0.00 0.75; Cl2 -0.01 -0.02 3.02; Si(s) 0.01 0.01 -1.84; W(s) -0.77 2.45 -1.20; W(s) 2.46 -0.76 -1.20; Si(s) 1.59 1.59 -0.32; Si(s) -1.59 -1.60 -0.51; Si(s) -2.27 0.80 0.04; Si(s) 0.82 -2.27 0.04"}, "run_times": ["a search for a fragment's poses with the learned potential PET-MAD (86 atoms): 199 s on 16 vCPUs (AMD EPYC).", "relaxations with a learned potential, and not DFT (86 atoms): 9 s on one shared H100.", "rev-vdW-DF2 relaxation of a slab, 3 runs (84 to 86 atoms): 26 to 148 s each on 16 vCPUs (AMD EPYC).", "rev-vdW-DF2 single point on a slab, with a search for lower electronic states, 3 runs (84 to 86 atoms): 16 to 239 s each on 16 vCPUs (AMD EPYC).", "r²SCAN+rVV10 single point on a slab, with a search for lower electronic states, 2 runs (84 to 86 atoms): 82 to 155 s each on 16 vCPUs (AMD EPYC).", "optB88-vdW single point on a slab, with a search for lower electronic states, 2 runs (84 to 86 atoms): 29 to 36 s each on 16 vCPUs (AMD EPYC).", "RPBE single point on a slab, with a search for lower electronic states, 2 runs (84 to 86 atoms): 19 to 41 s each on 16 vCPUs (AMD EPYC).", "rev-vdW-DF2 force constants of an adsorbate by finite differences in the DFT code (86 atoms): 142 s on 16 vCPUs (AMD EPYC)."]}